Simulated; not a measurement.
{"formula": "Au4In", "space_group": "Imma", "property": "orbital make-up of the electronic states", "method": {"name": "r²SCAN, with Löwdin's projections of the states", "program": "our DFT code", "known_error": "In our tests on 61 crystals, our DFT code and VASP agreed within 0.05 eV on a centre and 1 point on a share nine times in ten, but another choice of orbitals often changes a share by 10 to 60% of itself, and typically moves a centre by 0.1 eV, or by 0.3 for an early metal's d and 0.7 for a metal's p."}, "notes": ["Our DFT code projects the states on free atoms' orbitals, made orthogonal by Löwdin's method, and our own script averages over energy, so counts and shares are approximate.", "A shell's centre is the mean energy of the middle 80% of its filled states, over all its element's atoms, and its marks are the means around their 10% and 90% points. Its count includes its share of the bonds, so a formally empty shell has one too.", "Energies are from the Fermi level, and states are counted down to −12 eV, or −17 for In 5s and In 5p. A shell may have gaps between its marks, so its centre is a mean and needn't be a level. Weight in a distant band can pull a mark far out, and the centre too.", "Densities of states are of both spins, and are converged to about 5%, except beside narrow peaks and in dips. Those at the Fermi level are averaged over about 0.1 eV, so beside a steep edge they take in its tail.", "The rest of the states lies in shells that aren't named, such as most elements' outer s, or in no orbital, as between the atoms. Most metals' empty p shells aren't projected on, so their neighbours' counts and shares take in part of that weight.", "These states are calculated without spin–orbit coupling, which would split Au 5d and In 5p."], "caution": "The crystal's structure or ground state is in some doubt; see the notes after the results.", "structure": {"cell": {"a": 4.205, "b": 5.861, "c": 15.078}, "sites": [["Au", "4a", 0, 0, 0], ["Au", "4e", 0, 0.25, 0.407], ["Au", "8h", 0, 0.0084, 0.1897], ["In", "4e", 0, 0.25, 0.6106]], "relaxed_in": "r²SCAN", "starting_structure": "a calculated one from the Alexandria database"}, "values": {"filled_shells": {"Au 5d": {"electrons_per_atom": 9.7, "centre_eV": -4.61, "lower_mark_eV": -6.4, "upper_mark_eV": -2.8}, "In 5s": {"electrons_per_atom": 1.4, "centre_eV": -6.12, "lower_mark_eV": -9.1, "upper_mark_eV": -1.1}, "In 5p": {"electrons_per_atom": 2.4, "centre_eV": -4.24, "lower_mark_eV": -7.6, "upper_mark_eV": -0.6}}, "states_at_the_fermi_level_per_eV_per_atom": 0.26, "mean_states_per_eV_per_atom_in_ranges_from_the_fermi_level": {"−1.5 to 0 eV": 0.31, "−0.3 to 0 eV": 0.26, "0 to 0.3 eV": 0.27, "0 to 1.5 eV": 0.27}, "shares_at_the_fermi_level_percent": {"In 5p": 30, "Au 5d": 24, "In 5s": 10, "the rest": 36}, "states_at_the_fermi_level_per_eV_per_atom_of_its_element": {"Au 5d": 0.078, "In 5s": 0.13, "In 5p": 0.39}}, "ground_state": {"method": "r²SCAN", "program": "our DFT code", "energy_above_hull_meV_per_atom": 18, "magnetic_order": "none"}, "notes_on_the_results": {"notes": ["Within 1.5 eV of the Fermi level the density of states, per eV and atom and averaged over about 0.1 eV, is highest (0.36) at −0.75 eV. Within 1.5 eV of the Fermi level it is lowest (0.24) at +0.65 eV.", "The remaining notes are on the crystal's structure and ground state.", "Another structure of this formula, one from Alexandria in space group P-1, lies 15 meV per atom below the crystal."]}, "run_times": {"this_property": ["Our DFT code, r²SCAN single point with density of states (10 atoms, 9×9×9 k-mesh, 16×16×16 k-mesh for the density of states): 90 s on 16 vCPUs (Intel Xeon)."]}}